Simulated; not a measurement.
{"formula": "C6H5ClN2O2", "space_group": "P-1", "property": "effective masses", "method": {"name": "r²SCAN+rVV10 without spin–orbit coupling or phonons, as the bare bands' conductivity masses, averaged over each edge's carriers at 300 K", "program": "The DFT code and BoltzTraP2 26.3.1"}, "notes": ["A carrier's mass is the harmonic mean over directions.", "The distance to the next band is the least at one k-point, among the states within 0.1 eV of the edge.", "A density-of-states mass gives the effective density of states at 300 K, and can lie under the conductivity mass where a band isn't parabolic.", "Coordinates of k are in the reciprocal axes of the conventional cell.", "The remaining notes are on the crystal's structure and ground state.", "In a crystal of molecules, the gap in r²SCAN+rVV10 was typically 35 to 45% narrower than by G₀W₀ in our tests."], "values": {"electron_mass_mₑ": 6.6, "electron_masses_by_direction_mₑ": {"at 16° from [1−10]": 3.2, "at 11° from [01−1]": 10, "at 5° from [111]": 25}, "electron_density_of_states_mass_mₑ": 9.7, "effective_density_of_conduction_states_at_300_K_per_cm3": 7.6e+20, "conduction_bottom_at": "near k = (0.21, 0.12, 0.13)", "distance_to_the_next_conduction_band_eV": 0.11, "hole_mass_mₑ": 13, "hole_masses_by_direction_mₑ": {"at 18° from [111]": 10, "at 16° from [10−1]": 14, "at 11° from the normal to the ac plane": 15}, "hole_density_of_states_mass_mₑ": 11, "effective_density_of_valence_states_at_300_K_per_cm3": 9.4e+20, "valence_top_at": "near k = (0.21, 0.12, 0.13)", "distance_to_the_next_valence_band_eV": 0.0}, "structure": {"cell": {"a": 6.953, "b": 7.076, "c": 7.625, "alpha": 84.73, "beta": 82.07, "gamma": 62.03}, "sites": [["C", "2i", 0.073, 0.1831, 0.2081], ["C", "2i", 0.0908, 0.6995, 0.1298], ["C", "2i", 0.1239, 0.2643, 0.8948], ["C", "2i", 0.1385, 0.7808, 0.8158], ["C", "2i", 0.2008, 0.2057, 0.0624], ["C", "2i", 0.2188, 0.7252, 0.9773], ["H", "2i", 0.1331, 0.1376, 0.3368], ["H", "2i", 0.0959, 0.6137, 0.3923], ["H", "2i", 0.3257, 0.6359, 0.2904], ["H", "2i", 0.3648, 0.1784, 0.0748], ["H", "2i", 0.3816, 0.7004, 0.992], ["O", "2i", 0.2008, 0.3462, 0.6032], ["O", "2i", 0.4548, 0.2434, 0.778], ["N", "2i", 0.1776, 0.6446, 0.2835], ["N", "2i", 0.2661, 0.286, 0.7518], ["Cl", "2i", 0.3067, 0.8051, 0.6351]], "relaxed_in": "r²SCAN+rVV10", "starting_structure": "a measured one from the Crystallography Open Database"}, "ground_state": {"method": "r²SCAN+rVV10", "program": "dft", "energy_above_hull_meV_per_atom": 431, "magnetic_order": "none"}, "notes_on_the_results": {"notes": ["The remaining notes are on the crystal's structure and ground state.", "Its volume ends 7% smaller than in the measured structure from which it began. The calculation leaves out thermal and zero-point expansion."], "on_the_method": {"known_error": "We have no test on crystals of molecules or on bands as narrow as its electrons' and holes', whose masses depend strongly on the functional, and whose real carriers often hop as small polarons."}}, "run_times": {"this_property": ["r²SCAN+rVV10 single point with band energies, 6 runs (32 atoms, 48 k-points): from 6 s (bands at 7 k-points) to 22 s (bands at 320 k-points) on 16 vCPUs (AMD EPYC), summing to 87 s.", "BoltzTraP2, band interpolation and Boltzmann transport (32 atoms, 4 bands, 355 irreducible k-points): 10 s on 4 vCPUs (AMD EPYC).", "Together these used 24 vCPU-minutes."]}}